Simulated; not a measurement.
{"subject": "a clean grain boundary", "material": "Al (fcc)", "boundary": "Σ37 (743)[-111] symmetric tilt boundary", "method": "Plane-wave PAW DFT in our DFT code, at 0 K, without vibrations or spin–orbit coupling. The cell is a periodic bicrystal of 120 atoms, with two equivalent boundaries about 14 Å apart. r²SCAN relaxed its atoms (to 0.01 eV/Å, from a shaken start in place of the program's test for saddles) and its third vector, with the other two held at r²SCAN's bulk lattice. The boundary's energy is the bicrystal's excess over the perfect crystal, on the same k-points in the plane. The work of separation is the energy to part one boundary into two faces in the same repeat, so it has no plastic work and no larger reconstruction. The faces are as the cut leaves them, and may keep part of the boundary. r²SCAN relaxed the faces on a coarser mesh, and their energy is on the bicrystal's. The values in PBEsol and RPBE are single points on r²SCAN's structures, scaled evenly to each method's own bulk volume. The bicrystal's mesh has 62 k-points, a Gaussian smearing of 0.15 eV is extrapolated to none, and the smooth cutoff's middle is 450 eV in r²SCAN, 450 eV in PBEsol and 450 eV in RPBE. The search for lower electronic states was on for these energies.", "search": "Potentials only proposed the structures. 1,270 trials, many with annealing, varied the grains' slide and the boundary's number of atoms, in repeats of up to 2 coincidence cells. Most ran on the learned potential NEP89, and the learned potential PET-MAD ranked the best. The first two searches, which were independent, ended on the same energy. r²SCAN relaxed 5 candidates, and this is the lowest that ended soundly, or the simplest within 0.003 J/m² plus 0.7% of it. The cut is the weakest that the potential found among 99 flat and wavy ones, with the two weakest compared in r²SCAN.", "lab_check": "This sort missed its lab check, of clean boundaries in metals. The median of three of our higher-energy boundaries stood for a polycrystal. The energies were measured hot, and ours are at 0 K. Works of separation are unchecked.", "our_tests": "These are of samples from all our crystals. Of 62 boundaries searched again, about three times as long and from other seeds, 4 fell by 3 to 5% in energy and no other by over 1%. In 30, grains 1.7 times as thick changed the energy by 1.3% on average (at most 6.5%), and the excess volume by 0.03 Å (10% of its mean). Relaxing 13 again, with no symmetry and the program's own tolerances and test for saddles, left 12 within 0.5%, while one grain of the other transformed. On six, VASP's r²SCAN was within 3% of our DFT code's in the work of separation, and in the energy within 4%, or 0.003 J/m² for a twin of 0.02.", "geometry": {"relation": "The upper grain is the lower one turned by 180° about the boundary's normal.", "disorientation_deg": 50.6, "lower_grain's_directions": {"x": "[-111]", "y": "[1 -10 11]"}, "r²SCAN_lattice_constants_A": [3.995, 3.995, 3.995], "in_series": ["symmetric tilt about [-111], at 50.6° (the tilt angle, which is 0° on (110))"]}, "boundary_energy_J_m2": {"r²SCAN": 0.642, "PBEsol": 0.545, "RPBE": 0.479}, "work_of_separation_J_m2": {"r²SCAN": 1.55, "PBEsol": 1.72, "RPBE": 1.28}, "agreement": "The methods agree on the sign of the boundary's energy, and span 25% of r²SCAN's value. The methods agree on the sign of the work of separation, and span 28% of r²SCAN's value.", "r²SCAN_plain_faces": {"about": "r²SCAN relaxed the perfect crystal's slab, 14 Å thick or more and in its smallest repeat, at the flat cut on this plane that the potential found weakest. Where the grains' planes differ, it's the mean of their two slabs. The work to those faces is the work of that cleaving less the boundary's energy.", "work_of_cleaving_the_perfect_crystal_J_m2": 2.17, "work_of_separation_to_those_faces_J_m2": 1.53}, "r²SCAN_form": {"about": "A bond joins atoms within 3.41 Å. An atom is disturbed if its nearest shells, of twelve or more atoms, lie, as a root mean square, over a tenth of the shortest bond from their places in either grain. A hole's radius is the distance from its middle to the nearest nucleus. Counts are for one boundary.", "excess_volume_A3_per_A2": 0.41, "repeat_in_coincidence_cells": 1, "repeat's_area_A2": 68.6, "the_boundary's_plane_is": "no mirror or glide plane", "disturbed_atoms_per_nm2": 30.6, "net_bonds_missing_per_nm2": 16.0, "bonds_cut_in_separation_per_nm2": 36.4, "shortest_distances_A": {"bicrystal": {"Al–Al": 2.54}, "bulk": {"Al–Al": 2.82}}, "roomiest_hole's_radius_A": {"bicrystal": 2.32, "bulk": 2.0}}, "r²SCAN_sites": {"about": "The 12 most disturbed of the boundary's unlike sites, and then the bulk's.", "columns": ["element", "height_over_the_boundary_A", "in_each_repeat", "bonds", "shortest_bond_A", "mean_bond_A", "voronoi_volume_A3"], "rows": [["Al", 0.86, 1, 10, 2.54, 2.77, 16.1], ["Al", -0.33, 1, 10, 2.62, 2.77, 16.3], ["Al", -0.32, 1, 10, 2.69, 2.8, 17.0], ["Al", -0.39, 1, 11, 2.75, 2.86, 17.4], ["Al", 0.93, 1, 11, 2.77, 2.87, 17.5], ["Al", 1.01, 1, 11, 2.72, 2.91, 18.6], ["Al", -1.65, 1, 10, 2.54, 2.78, 16.7], ["Al", -0.52, 1, 13, 2.73, 2.97, 18.0], ["Al", 0.89, 1, 11, 2.67, 2.82, 16.6], ["Al", -0.86, 1, 12, 2.81, 2.96, 18.7], ["Al", -0.71, 1, 11, 2.77, 2.89, 17.7], ["Al", -2.01, 1, 11, 2.74, 2.85, 17.3], ["Al", "bulk", null, 12, 2.82, 2.82, 15.9]]}, "r²SCAN_other_forms": [{"repeat_in_coincidence_cells": 1, "boundary_energy_J_m2": 0.646, "excess_volume_A3_per_A2": 0.4}, {"repeat_in_coincidence_cells": 2, "boundary_energy_J_m2": 0.668, "excess_volume_A3_per_A2": 0.42}], "r²SCAN_structure": {"about": "The relaxed bicrystal, in Cartesian Å. One boundary lies at z = 14.34, and the other at about 0.", "cell": [[6.919, 0.0, 0.0], [-2.306, 9.92, 0.0], [0.0, 0.0, 28.68]], "atoms": ["Al 2.41 5.25 0.86", "Al 2.38 2.40 0.89", "Al 0.14 9.46 0.93", "Al 0.11 6.69 1.01", "Al 0.15 3.94 1.63", "Al 0.20 0.96 1.94", "Al 4.76 8.08 2.01", "Al 4.79 5.31 2.16", "Al 4.79 2.48 2.26", "Al 2.46 9.59 2.53", "Al 2.45 6.85 2.96", "Al 2.49 3.95 3.23", "Al 2.52 1.14 3.37", "Al 0.16 8.27 3.54", "Al 0.17 5.50 3.87", "Al 0.17 2.65 4.12", "Al -2.13 9.71 4.36", "Al 4.78 6.90 4.55", "Al 4.80 4.09 4.75", "Al 4.80 1.29 4.96", "Al 2.47 8.43 5.24", "Al 2.48 5.59 5.49", "Al 2.49 2.75 5.72", "Al 0.18 9.86 5.93", "Al 0.17 7.07 6.18", "Al 0.18 4.24 6.42", "Al 0.18 1.43 6.65", "Al 4.79 8.52 6.88", "Al 4.79 5.70 7.09", "Al 4.80 2.89 7.32", "Al 4.80 0.09 7.57", "Al 2.48 7.19 7.79", "Al 2.49 4.35 8.02", "Al 2.50 1.53 8.27", "Al 0.18 8.67 8.53", "Al 0.17 5.85 8.74", "Al 0.19 3.03 8.98", "Al 0.19 0.23 9.18", "Al 4.79 7.31 9.41", "Al 4.79 4.47 9.65", "Al 4.81 1.69 9.94", "Al 2.48 8.81 10.11", "Al 2.48 5.98 10.27", "Al 2.50 3.11 10.58", "Al 2.51 0.35 10.93", "Al 0.17 7.46 11.12", "Al 0.17 4.63 11.33", "Al 0.22 1.84 11.56", "Al 4.80 8.95 11.66", "Al 4.82 6.05 11.93", "Al 4.81 3.28 12.33", "Al 4.83 0.48 12.49", "Al 2.50 7.55 12.57", "Al 2.52 4.75 12.69", "Al 2.60 1.98 13.48", "Al 0.32 9.05 13.63", "Al 0.18 6.18 13.82", "Al 0.11 3.37 13.95", "Al 4.85 7.71 14.01", "Al 0.25 0.55 14.02", "Al 2.20 4.67 15.20", "Al 2.23 7.52 15.23", "Al 4.48 0.46 15.27", "Al 4.50 3.23 15.35", "Al 4.47 5.98 15.97", "Al 4.42 8.96 16.28", "Al -0.15 1.84 16.35", "Al -0.18 4.61 16.51", "Al -0.18 7.44 16.60", "Al 2.15 0.33 16.87", "Al 2.16 3.07 17.30", "Al 2.12 5.97 17.57", "Al 2.10 8.78 17.71", "Al 4.45 1.65 17.88", "Al 4.44 4.42 18.21", "Al 4.44 7.27 18.46", "Al 6.74 0.21 18.70", "Al -0.17 3.02 18.89", "Al -0.18 5.83 19.09", "Al -0.18 8.63 19.30", "Al 2.14 1.49 19.58", "Al 2.13 4.33 19.83", "Al 2.12 7.17 20.06", "Al 4.43 0.06 20.27", "Al 4.44 2.85 20.52", "Al 4.43 5.68 20.76", "Al 4.43 8.49 20.99", "Al -0.18 1.40 21.22", "Al -0.18 4.22 21.43", "Al -0.19 7.03 21.66", "Al -0.18 9.83 21.91", "Al 2.13 2.73 22.13", "Al 2.13 5.57 22.36", "Al 2.11 8.39 22.61", "Al 4.43 1.25 22.87", "Al 4.44 4.07 23.08", "Al 4.43 6.89 23.32", "Al 4.42 9.69 23.52", "Al -0.18 2.61 23.75", "Al -0.18 5.45 23.99", "Al -0.20 8.23 24.28", "Al 2.13 1.11 24.45", "Al 2.13 3.94 24.61", "Al 2.11 6.81 24.92", "Al 2.10 9.57 25.27", "Al 4.44 2.46 25.46", "Al 4.44 5.28 25.67", "Al 4.39 8.08 25.90", "Al -0.19 0.97 26.00", "Al -0.20 3.87 26.27", "Al -0.19 6.64 26.67", "Al -0.22 9.44 26.83", "Al 2.12 2.37 26.91", "Al 2.09 5.17 27.03", "Al 2.01 7.94 27.82", "Al 4.29 0.87 27.97", "Al 4.43 3.74 28.16", "Al 4.50 6.55 28.29", "Al -0.24 2.21 28.35", "Al 4.37 9.37 28.36"]}, "run_times": ["search for the boundary's low forms, on the learned potential NEP89 (in LAMMPS) and the learned potential PET-MAD, 2 runs: 532 to 544 s each on 16 vCPUs (Intel Xeon).", "r²SCAN relaxation of the bulk, in our DFT code (1 atoms): 8 s on 16 vCPUs (AMD EPYC).", "r²SCAN relaxation of one form of the boundary, with single points of it and of the perfect crystal, in our DFT code, 4 runs (118 to 120 atoms): 175 to 1,026 s each on 16 vCPUs (AMD EPYC, Intel Xeon).", "r²SCAN relaxation of one form of the boundary, with single points of it and of the perfect crystal, in our DFT code (236 atoms): 169 s on 32 vCPUs (AMD EPYC).", "r²SCAN single points of the bicrystal and the perfect crystal, in our DFT code, 3 runs (118 to 236 atoms): 117 to 953 s each on 32 vCPUs (AMD EPYC, AMD EPYC 9755).", "search for the weakest cut, on the learned potential PET-MAD (120 atoms): 107 s on 16 vCPUs (AMD EPYC).", "r²SCAN relaxation and single point of the cleaved cell, in our DFT code, 2 runs (120 atoms): 134 to 165 s each on 32 vCPUs (AMD EPYC).", "PBEsol relaxation of the bulk, in our DFT code (1 atoms): 8 s on 16 vCPUs (AMD EPYC).", "PBEsol single points of the bicrystal and the perfect crystal, in our DFT code (120 atoms): 140 s on 16 vCPUs (AMD EPYC).", "PBEsol single point of the cleaved cell, in our DFT code (120 atoms): 231 s on 32 vCPUs (AMD EPYC 9755).", "RPBE relaxation of the bulk, in our DFT code (1 atoms): 9 s on 16 vCPUs (AMD EPYC).", "RPBE single points of the bicrystal and the perfect crystal, in our DFT code (120 atoms): 146 s on 16 vCPUs (AMD EPYC).", "RPBE single point of the cleaved cell, in our DFT code (120 atoms): 358 s on 32 vCPUs (AMD EPYC 9755).", "search for the perfect crystal's weakest flat cut, on the learned potential PET-MAD (61 atoms): 37 s on 8 vCPUs (AMD EPYC).", "r²SCAN relaxation and single point of the cleaved cell, in our DFT code (61 atoms): 161 s on 16 vCPUs (Intel Xeon 6975P-C)."]}